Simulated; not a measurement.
{"reaction": "[Ti(NH₃)(H₂O)₆]⁴⁺ + e⁻ ⇌ [Ti(NH₃)(H₂O)₅]³⁺ + H₂O", "what": "Reduction of Ti(IV) with 1 × ammonia, at a net charge of +4, to Ti(III), with no proton", "ligand": {"name": "ammonia", "as_a_neutral_molecule": "NH₃", "SMILES_without_its_movable_protons,_and_with_its_donors_numbered": "[NH3:1]"}, "about": "An equilibrium in water at 25 °C and infinite dilution, of the sort that decides what wet etches, cleans and polishes dissolve and keep in solution. A complex here has one central atom, and is given in its lowest form found, with whatever number of bound waters that has. Ions and ligands are crossed to fill series, so many of these species would really precipitate, polymerise or react further, or form too slowly to be seen, and none of that is considered.", "series": ["Reduction of M(IV) with 1 × ammonia, at a net charge of +4, to M(III), with no proton", "Reduction of Ti(IV) with 1 × L, at a net charge of +4, to Ti(III), with no proton", "Reduction of Ti(IV) with n × ammonia, at a net charge of +4, to Ti(III), with no proton", "Reduction of Ti(IV) with 1 × ammonia, at a net charge of q, to Ti(III), with no proton"], "method": {"solvent": "There are two models of the water, both inside a continuum. The fuller one gives each solute 12 explicit outer waters, beyond any that are bound to its centre. The other has no outer waters. The continuum has no hydrogen bonds, and hydrates small or highly charged ions too weakly, so without outer waters a reaction that neutralises charge is often too favourable by many powers of ten.", "structures": "The learned potential OrbMol-v2, with a cheap continuum and corrections from DFT, searched the number of bound waters, the donors, the protons' places, the shape and the conformation. The lowest forms were then relaxed in B3LYP-D4 by PySCF, in C-PCM water with SMD's radii, with def2-SVP on H to F, def2-TZVP on heavier atoms (less the main groups' f functions), and diffuse functions on N, chalcogens and halogens. They were ranked by their free energy in ωB97M-V, the main method, less 8 kJ/mol for each bound water, which is our estimate of its gain from outer waters. The lowest was given outer waters, as were any close second and any likely form with one or two more bound waters, which may last only among outer ones. The lowest of those was then taken, by that method and the potential's vibrations, or by DFT's own where those were in doubt. It's used in every method. The model with no outer waters uses the form from which that cluster was begun, which needn't be its own lowest. Except under its clusters, a species is described below as it is with no outer waters.", "outer_waters": "The learned potential searched about 250 arrangements of the outer waters on that form, and B3LYP-D4 relaxed the whole of the likeliest cluster in which the solute keeps its protons and ligands. Its vibrations are from one-sided differences of DFT's forces, less the potential's estimate of their anharmonic error. A solute X has the chemical potential of X(H₂O)₁₂, less that of (H₂O)₁₂ at a twelfth of the liquid's concentration. One minimum so stands for the liquid's many arrangements. Bound waters may come off as it relaxes, which leaves more than 12 outer ones, and those further ones are subtracted at water's own chemical potential. The solute's conformation isn't searched again among the waters, so it may keep an inner hydrogen bond that they would really open. A free ligand, or an ion with only water's ligands, usually has the mean of two or three independent searches. Any CCSD(T) value with outer waters is ωB97M-V's, plus what CCSD(T) changes in the reaction without them, in which each proton is for this counted as H₃O⁺ less H₂O. There is none if a species has another form among the waters.", "free_energies": "All methods share the terms for nuclear motion: a rigid rotor with B3LYP-D4's unscaled harmonic vibrations, from differences of its forces, with Grimme's free-rotor entropy for modes under about 100 cm⁻¹. Small imaginary wavenumbers, which waters' nearly free turns often give, count as real. The terms include the spin's multiplicity and the symmetry number, which for a complex and its clusters is that of its donors on the nearest ideal polyhedron, halved if it's chiral and its ligand isn't. A linear complex has the whole molecule's, if that is larger. Other forms, conformers and orbital degeneracy aren't counted. Solutes are at 1 mol/L, and water is the pure liquid.", "stand_ins": "So it searched again, with a closed-shell element standing in for the centre, for the outer waters of [Ti(NH₃)(H₂O)₆]⁴⁺, and for the outer waters of [Ti(NH₃)(H₂O)₅]³⁺. DFT relaxed both results with the real element, and the second was taken if it was clearly lower or a new form.", "energies": "Final energies are single points by PySCF, in the def2-TZVPD basis with density fitting, in SMD's continuum of water at 25 °C, with SMD18's radii for Br and I and at least 2 Å for each metal. Elements past Kr have def2's scalar-relativistic core potentials, and there is no other relativity, no spin–orbit coupling and no counterpoise correction. The second continuum is C-PCM, with 1.2 times the van der Waals radii (1.32 Å for H, and at least 2.4 Å for metals) and no surface tensions. The values in a vacuum are on the same structures. There most ions with two or more negative charges don't bind their last electrons, which only the basis holds in. Open shells are unrestricted. Several fillings of the centre's open shell were tried where its levels lie close.", "water": "With outer waters, a water molecule's chemical potential is the step from (H₂O)₁₂ to (H₂O)₁₃, by the means of about 16 searches of each. Without them, it's that of one molecule in the continuum, at 55.34 mol/L.", "protons": "With outer waters, the proton's chemical potential is calculated, as the step from (H₂O)₁₂ to H⁺(H₂O)₁₂. Without them it isn't calculated: its hydration free energy is −1112.5 kJ/mol, which Tissandier and colleagues derived from measurements (as given by Kelly, Cramer and Truhlar, J. Phys. Chem. B 111, 408).", "electrons": "The electron is at the standard hydrogen electrode, with H₂ gas at 1 bar calculated in the same method.", "properties": "Charges, spins and Wiberg's bond orders are of ωB97M-V's orbitals in SMD, in intrinsic atomic orbitals that are built on the free atoms' Hartree–Fock orbitals. The frontier levels are that calculation's too, where the lowest empty one is often a diffuse state, and the dipole is about the centre of mass.", "tests": "Of 464 species that were searched again with twice the starts, 13 came out over 14 kJ/mol lower with outer waters, which is 2.5 powers of ten in a constant, and 13 as much higher. The largest fall was 25 kJ/mol. Of 925 searches of outer waters on ions that had several, 1 ended over 25 kJ/mol above their middle one, or the lower of two. Such a stray is left out, but wouldn't be noticed in a complex with a ligand, which nearly always has only one. In 189 reactions with no outer waters, ωB97M-V/def2-QZVPPD was 2.9 kJ/mol from the main method on average (4.2% of their free energies' mean size). In 189 reactions with no outer waters, ωB97M-V by Psi4 was 0.9 kJ/mol from the main method on average (1.3% of their free energies' mean size).", "runs": "The runs below include those on rival forms, whose warnings needn't apply to the forms that are used."}, "results": [{"model": "with 12 outer waters", "equation": "[Ti(NH₃)(H₂O)₆]⁴⁺ + e⁻ ⇌ [Ti(NH₃)(H₂O)₅]³⁺ + H₂O", "known_error": "Against 76 potentials that were measured, or follow from measured constants, ωB97M-V's values with 12 outer waters were 0.20 V off on average (34% of their mean size), with a mean error of +0.12. The other methods' average misses were: PBE0-D3(BJ) 0.19, r²SCAN-D4 0.31, CCSD(T) 0.08 (on 12). Between like-charged cases that differ only in the ion or the ligand, the 104 changes were off by 35% of their measured mean size, and 96% of the 83 of 0.2 V or more had the right sign. Within one oxidation state, the 46 changes were off by 14% of their measured mean size, and 100% of the 35 of 0.2 V or more had the right sign. The check of ωB97M-V, whose marks were 0.3 V, 50% and 85%, was passed. For the 5 with this ligand, the mean error was +0.09, with a standard deviation of 0.03. Too few have this case's charges or this ion to give an error for those.", "scatter": "Independent searches of one solute's outer waters scatter by about 6 kJ/mol, which here is a standard deviation of about 0.08 in the value.", "standard potential against the hydrogen electrode, in V": {"ωB97M-V": 1.2, "PBE0-D3(BJ)": 1.21, "r²SCAN-D4": 0.5}, "agreement": "The 3 methods agree in sign, and span 0.71, or 59% of ωB97M-V's value. They share the structures and the model of the water, whose errors aren't in that spread."}, {"model": "with no outer waters", "equation": "[Ti(NH₃)(H₂O)₆]⁴⁺ + e⁻ ⇌ [Ti(NH₃)(H₂O)₅]³⁺ + H₂O", "known_error": "Against 76 potentials that were measured, or follow from measured constants, ωB97M-V's values with no outer waters were 0.47 V off on average (83% of their mean size), with a mean error of +0.43. The other methods' average misses were: PBE0-D3(BJ) 0.36, r²SCAN-D4 0.27, LC-ωPBE-D3(BJ) 0.44, CCSD(T) 0.29 (on 12). Between like-charged cases that differ only in the ion or the ligand, the 104 changes were off by 29% of their measured mean size, and 99% of the 83 of 0.2 V or more had the right sign. Within one oxidation state, the 46 changes were off by 18% of their measured mean size, and 100% of the 35 of 0.2 V or more had the right sign. The check of ωB97M-V, whose marks were 0.3 V, 50% and 85%, was missed. For the 5 with this ligand, the mean error was +0.44, with a standard deviation of 0.12. Too few have this case's charges or this ion to give an error for those.", "standard potential against the hydrogen electrode, in V": {"ωB97M-V": 2.45, "PBE0-D3(BJ)": 2.19, "r²SCAN-D4": 1.59, "LC-ωPBE-D3(BJ)": 2.47}, "agreement": "The 4 methods agree in sign, and span 0.88, or 36% of ωB97M-V's value. They share the structures and the model of the water, whose errors aren't in that spread.", "in_another_continuum": {"ωB97M-V in C-PCM": 3.19}}], "free_energy's_parts_kJ_per_mol, with H₂ as the reductant": {"ωB97M-V energy in a vacuum": -453.9, "ωB97M-V SMD solvation": 1420.3, "the protons' cited hydration": -1112.5, "B3LYP-D4 nuclear motion, with spin and symmetry": -90.3, "total with no outer waters": -236.5, "ωB97M-V change to the model with outer waters": 120.7, "total with 12 outer waters": -115.8}, "species": [{"species": "[Ti(NH₃)(H₂O)₆]⁴⁺", "spin": "singlet", "coordination_number": 7, "shape": "capped trigonal prismatic", "opposite_each_other": ["H₂O and H₂O"], "bonds_to_the_centre": [{"donor": "NH₃", "B3LYP-D4_lengths_Å": [2.123], "ωB97M-V_bond_orders": [0.59]}, {"donor": "H₂O", "B3LYP-D4_lengths_Å": [1.995, 2.021, 2.031, 2.041, 2.063, 2.1], "ωB97M-V_bond_orders": [0.56, 0.54, 0.5, 0.52, 0.48, 0.42]}], "ωB97M-V_charges_e": {"Ti": 1.68, "NH₃": 0.41, "H₂O, on average": 0.32}, "most_positive_proton": {"on": "O", "ωB97M-V_charge_e": 0.474, "B3LYP-D4_bond_length_Å": 0.976}, "ωB97M-V_levels_eV": {"highest filled": -13.476, "lowest empty": -2.541}, "ωB97M-V_dipole_D": 2.42, "ωB97M-V_SMD_solvation_energy_kJ_per_mol": -3355.0, "B3LYP-D4_zero_point_energy_kJ_per_mol": 513.2, "symmetry_number": 1, "searched": {"relaxations by the learned potential": 132, "constitutions ranked by DFT": 4, "forms that DFT began to relax": 7}, "other_forms": [{"form": "[Ti(NH₃)(H₂O)₇]⁴⁺", "spin": "singlet", "shape": "square antiprismatic", "donors": {"NH₃": 1, "H₂O": 7}, "free_energy_above_it_with_no_outer_waters_kJ_per_mol": {"ωB97M-V": 4.3, "PBE0-D3(BJ)": 9.4, "r²SCAN-D4": 2.6, "LC-ωPBE-D3(BJ)": 10.3}}], "B3LYP-D4_harmonic_wavenumbers_cm⁻¹": "85 114 185 208 222 230 244 251 257 276 276 280 299 301 312 314 321 355 364 381 393 400 429 446 468 473 484 501 517 522 553 726 750 762 775 792 805 813 845 1298 1562 1575 1591 1592 1616 1620 1623 1675 3400 3507 3529 3654 3658 3662 3668 3677 3687 3723 3745 3745 3746 3750 3763", "B3LYP-D4_atoms_Å": "Ti 0.000 0.000 0.000; N 1.786 -1.031 0.504; H 1.657 -2.039 0.350; H 2.050 -0.898 1.486; H 2.581 -0.724 -0.074; O -1.363 1.465 0.635; O 1.069 1.311 1.181; O -1.776 -0.774 -0.575; O 0.423 -1.171 -1.617; O 0.375 1.406 -1.366; O -0.525 -0.904 1.741; H -1.965 1.275 1.378; H -1.876 1.939 -0.047; H 0.604 2.143 1.393; H 2.005 1.531 1.011; H -2.622 -0.424 -0.238; H -1.900 -1.724 -0.770; H 1.316 -1.206 -2.013; H -0.209 -1.188 -2.364; H 0.413 2.360 -1.163; H 0.224 1.291 -2.324; H -1.457 -1.127 1.926; H -0.102 -0.666 2.589", "forms_compared_with_outer_waters": {"about": "Each is from its own search, and as DFT left it. Their free energies are by ωB97M-V and the learned potential's vibrations, and are unsure by about 10 kJ/mol. ", "forms": [{"form": "[Ti(NH₃)(H₂O)₆]⁴⁺", "spin": "singlet", "shape": "capped trigonal prismatic", "donors": {"NH₃": 1, "H₂O": 6}, "free_energy_kJ_per_mol": 0}, {"form": "[Ti(NH₃)(H₂O)₇]⁴⁺", "spin": "singlet", "shape": "square antiprismatic", "donors": {"NH₃": 1, "H₂O": 7}, "free_energy_kJ_per_mol": 22}]}, "its_clusters_with_outer_waters": [{"hydrogen_bonds_given_to_the_outer_waters": 13, "hydrogen_bonds_taken_from_them": 0, "ωB97M-V_charge_on_them_e": 1.25, "B3LYP-D4_bonds_to_the_centre_Å": {"NH₃": [2.169], "H₂O": [1.986, 2.009, 2.012, 2.038, 2.067, 2.107]}, "ωB97M-V_chemical_potential_less_that_with_no_outer_waters_kJ_per_mol": -164.9}], "the_first_cluster's_B3LYP-D4_atoms_Å": "Ti 0.000 0.000 0.000; N 1.911 -0.944 0.407; H 1.802 -1.961 0.372; H 2.278 -0.693 1.330; H 2.621 -0.691 -0.287; O -1.368 1.373 0.826; O 1.232 1.494 0.721; O -1.744 -0.983 -0.172; O 0.381 -1.204 -1.567; O -0.213 1.279 -1.505; O -0.178 -0.784 1.873; H -1.899 1.014 1.575; H -2.021 1.821 0.205; H 0.831 2.376 0.957; H 2.004 1.677 0.112; H -2.445 -0.570 -0.774; H -1.715 -1.977 -0.362; H 1.219 -0.983 -2.079; H -0.371 -1.279 -2.262; H -0.312 2.280 -1.400; H -0.057 1.092 -2.484; H -1.051 -0.661 2.335; H 0.554 -0.632 2.550; O 0.332 3.958 1.300; H 1.024 4.567 1.604; H -0.379 4.023 1.958; O -3.013 2.600 -0.838; H -2.365 3.253 -1.172; H -3.761 3.107 -0.436; O 2.493 -0.297 -2.881; H 3.240 -0.841 -3.175; H 2.867 0.417 -2.312; O 0.297 0.839 -4.033; H 0.388 1.628 -4.589; H 1.204 0.475 -3.906; O -2.515 -0.018 2.871; H -3.327 -0.527 2.713; H -2.568 0.294 3.788; O 3.185 1.749 -1.097; H 4.086 1.701 -0.738; H 3.145 2.605 -1.555; O -1.445 -1.228 -3.386; H -2.206 -0.764 -2.973; H -1.000 -0.536 -3.918; O -3.390 0.120 -1.856; H -3.339 1.077 -1.602; H -4.326 -0.126 -1.818; O -1.653 -3.544 -0.632; H -1.607 -3.722 -1.585; H -2.450 -4.011 -0.330; O 1.874 -0.407 3.434; H 1.901 0.459 3.873; H 2.002 -1.058 4.143; O -0.567 3.845 -1.282; H -0.098 4.409 -1.915; H -0.222 4.073 -0.386; O -5.136 3.876 0.296; H -4.898 4.547 0.956; H -5.691 4.351 -0.344"}, {"species": "[Ti(NH₃)(H₂O)₅]³⁺", "spin": "doublet", "spins_tried": ["doublet"], "ωB97M-V_⟨S²⟩": 0.751, "coordination_number": 6, "shape": "octahedral", "opposite_each_other": ["H₂O and H₂O", "H₂O and H₂O", "H₂O and NH₃"], "bonds_to_the_centre": [{"donor": "NH₃", "B3LYP-D4_lengths_Å": [2.156], "ωB97M-V_bond_orders": [0.43]}, {"donor": "H₂O", "B3LYP-D4_lengths_Å": [2.043, 2.043, 2.056, 2.056, 2.09], "ωB97M-V_bond_orders": [0.43, 0.43, 0.41, 0.41, 0.38]}], "ωB97M-V_charges_e": {"Ti": 1.52, "NH₃": 0.27, "H₂O, on average": 0.24}, "ωB97M-V_spin_on_the_centre": 0.99, "most_positive_proton": {"on": "O", "ωB97M-V_charge_e": 0.455, "B3LYP-D4_bond_length_Å": 0.972}, "ωB97M-V_levels_eV": {"highest filled": -9.896, "lowest empty": -0.292}, "ωB97M-V_dipole_D": 1.8, "ωB97M-V_SMD_solvation_energy_kJ_per_mol": -1903.9, "B3LYP-D4_zero_point_energy_kJ_per_mol": 421.1, "symmetry_number": 4, "searched": {"relaxations by the learned potential": 132, "constitutions ranked by DFT": 4, "forms that DFT began to relax": 7}, "other_forms": [{"form": "[Ti(NH₃)(H₂O)₆]³⁺", "spin": "doublet", "shape": "pentagonal bipyramidal", "donors": {"NH₃": 1, "H₂O": 6}, "free_energy_above_it_with_no_outer_waters_kJ_per_mol": {"ωB97M-V": 24.0, "PBE0-D3(BJ)": 29.2, "r²SCAN-D4": 21.1, "LC-ωPBE-D3(BJ)": 31.3}}], "B3LYP-D4_harmonic_wavenumbers_cm⁻¹": "32 59 93 100 112 131 142 146 159 169 172 178 186 192 213 218 255 269 276 314 369 386 428 437 442 450 542 556 576 585 591 611 624 1243 1563 1564 1565 1568 1570 1570 1573 3434 3542 3545 3720 3722 3724 3725 3730 3802 3805 3806 3807 3809", "B3LYP-D4_atoms_Å": "Ti 0.000 0.000 0.000; N -1.854 1.028 0.392; H -1.877 1.443 1.329; H -2.662 0.399 0.327; H -2.017 1.788 -0.277; O 1.028 1.758 0.172; O -0.919 -1.814 -0.194; O 1.821 -0.949 -0.387; O -0.320 0.371 -1.997; O 0.174 -0.324 2.023; H -0.273 -1.036 2.510; H -1.024 -2.476 0.510; H 1.446 2.098 0.981; H 2.604 -0.455 -0.689; H -0.123 1.206 -2.452; H 1.858 -1.834 -0.789; H 1.170 2.404 -0.540; H -1.295 -2.178 -1.014; H -0.851 -0.182 -2.595; H 0.488 0.332 2.669", "its_clusters_with_outer_waters": [{"hydrogen_bonds_given_to_the_outer_waters": 10, "hydrogen_bonds_taken_from_them": 1, "ωB97M-V_charge_on_them_e": 0.78, "B3LYP-D4_bonds_to_the_centre_Å": {"NH₃": [2.179], "H₂O": [2.041, 2.056, 2.064, 2.081, 2.089]}, "ωB97M-V_chemical_potential_less_that_with_no_outer_waters_kJ_per_mol": -60.3}], "the_first_cluster's_B3LYP-D4_atoms_Å": "Ti 0.000 0.000 0.000; N -1.643 -0.012 1.431; H -1.402 -0.499 2.300; H -2.475 -0.474 1.051; H -1.929 0.937 1.691; O 0.746 1.760 0.713; O -0.564 -1.890 -0.664; O 1.383 -0.004 -1.533; O -1.376 0.875 -1.304; O 1.211 -0.956 1.358; H 1.527 -1.867 1.133; H 0.115 -2.597 -0.565; H 1.484 1.683 1.374; H 1.934 0.833 -1.691; H -1.134 1.712 -1.797; H 1.086 -0.299 -2.443; H 0.869 2.606 0.189; H -0.989 -1.933 -1.557; H -1.707 0.235 -1.980; H 1.898 -0.431 1.845; O 1.263 2.069 -4.333; H 1.542 2.557 -5.146; H 2.003 2.131 -3.691; O 5.189 1.406 1.589; H 5.206 1.125 0.641; H 5.835 0.837 2.035; O 0.664 -0.528 -4.041; H 0.871 0.399 -4.334; H 1.242 -1.115 -4.551; O 2.675 0.993 2.423; H 3.625 1.140 2.155; H 2.623 1.190 3.370; O 1.919 3.397 -6.640; H 2.724 3.068 -7.070; H 2.083 4.345 -6.511; O 1.706 -3.263 0.101; H 1.906 -4.163 0.402; H 2.490 -2.953 -0.406; O -0.627 3.040 -2.667; H -1.312 3.572 -3.099; H -0.008 2.736 -3.385; O 2.875 2.063 -2.049; H 3.741 1.753 -1.693; H 2.563 2.817 -1.509; O -1.719 -1.246 -2.989; H -0.949 -1.048 -3.574; H -2.421 -1.610 -3.549; O 3.593 -1.708 -1.261; H 3.788 -2.073 -2.138; H 2.795 -1.148 -1.391; O 1.153 3.869 -0.802; H 1.077 4.767 -0.448; H 0.450 3.767 -1.491; O 5.047 0.691 -1.050; H 5.885 0.667 -1.536; H 4.662 -0.214 -1.130"}], "run_times": ["a search by a learned potential (OrbMol-v2, with a cheap continuum), with single points and forces by B3LYP-D4 in C-PCM water in PySCF, 2 runs (23 to 26 atoms): 262 to 267 s each on 8 vCPUs (AMD EPYC, Intel Xeon).", "relaxation of the likeliest forms by B3LYP-D4 in C-PCM water, in PySCF, 2 runs (23 to 26 atoms): 626 to 1,537 s each on 8 vCPUs (AMD EPYC, Intel Xeon).", "a search by a learned potential (OrbMol-v2, with a cheap continuum), with single points by B3LYP-D4 in C-PCM water in PySCF (3 atoms): 18 s on 8 vCPUs (AMD EPYC).", "relaxation of the likeliest forms by B3LYP-D4 in C-PCM water, in PySCF (3 atoms): 17 s on 4 vCPUs (AMD EPYC).", "vibrations by B3LYP-D4 in C-PCM water, in PySCF, 2 runs (2 to 3 atoms): 5 to 7 s each on 4 vCPUs (AMD EPYC).", "def2-TZVPD single points in PySCF, in four functionals in SMD water, and in ωB97M-V also in C-PCM and a vacuum, 10 runs (2 to 26 atoms): 5 to 1,172 s each on 4 vCPUs (AMD EPYC, Intel Xeon).", "vibrations by B3LYP-D4 in C-PCM water, in PySCF, 4 runs (20 to 26 atoms): 311 to 856 s each on 16 vCPUs (AMD EPYC, Intel Xeon).", "a search of outer waters by a learned potential (OrbMol-v2, with a cheap continuum), 3 runs (56 to 62 atoms): 934 to 1,308 s each on 32 vCPUs (AMD EPYC, Intel Xeon).", "relaxation with outer waters by B3LYP-D4 in C-PCM water, in PySCF, 6 runs (56 to 62 atoms): 992 to 3,598 s each on 16 vCPUs (AMD EPYC, Intel Xeon).", "a search of outer waters by a learned potential (OrbMol-v2, with a cheap continuum), with a closed-shell stand-in for the centre, 3 runs (56 to 62 atoms): 1,139 to 1,513 s each on 32 vCPUs (AMD EPYC, Intel Xeon).", "def2-TZVPD single points in PySCF, in three functionals in SMD water, 2 runs (59 to 62 atoms): 1,476 to 1,603 s each on 32 vCPUs (AMD EPYC, Intel Xeon).", "vibrations with outer waters by B3LYP-D4 in C-PCM water, in PySCF, 6 runs (56 to 59 atoms): 1,797 to 3,066 s each on 32 vCPUs (AMD EPYC).", "def2-TZVPD single points in PySCF, in three functionals in SMD water (56 atoms): 1,453 s on 16 vCPUs (AMD EPYC).", "relaxation by B3LYP-D4 in C-PCM water, in PySCF (2 atoms): 17 s on 4 vCPUs (AMD EPYC)."]}